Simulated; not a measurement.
{"property": "capture of carriers at a defect's level", "host": "monoclinic HfO₂", "formula": "HfO2", "space_group": "P2_1/c", "defect": "Mg on a site of Hf next to Sc on a site of Hf", "symbol": "Mg_Hf–Sc_Hf", "level": "(-2/-3)", "series": ["Capture at the levels of Mg_Hf–Sc_Hf in monoclinic HfO₂", "Capture at the (-2/-3) level of Mg_Hf in monoclinic HfO₂, alone and with a neighbouring defect", "Capture at the (-2/-3) level of Sc_Hf in monoclinic HfO₂, alone and with a neighbouring defect"], "method": "Every value is calculated by DFT, and not measured, in our plane-wave PAW DFT code. Each is under its method's name: the screened hybrid HSE06; DD-r²SCAN, which is r²SCAN with a share of 1/ε∞ = 0.22 of unscreened exact exchange; the middle-range hybrid HISS; or plain r²SCAN, whose gap is too narrow. The cell has 144 sites, on r²SCAN's lattice, with one mean-value k-point and smooth cutoffs centred on 510 eV (HSE06 and HISS) and 540 eV (DD-r²SCAN and r²SCAN). Each charge's start came from a search of many sites, shapes and spins in r²SCAN and HSE06, on an earlier build. HSE06 relaxed those starts. To find two states that a downhill path joins, one charge's structure is then given the other charge and relaxed. Each method relaxed both states at those spins, and followed each along the line through the minima, with closed shells kept unpolarised. Lower electronic states were searched for at both minima's structures, and not at the other points. The points take a looser SCF tolerance than the default, which moved a test's energy by under 0.2 meV. Where the carrier leaves its orbital on the defect, the difference of the two curves is extended as a straight line. Levels have Kumagai and Oba's correction (Phys. Rev. B 89, 195205), and count from that method's own band edges. The ions beyond the cell are added, as a second vibration that a point charge displaces, to the relaxation energies, Huang–Rhys factors, light, barriers and cross-sections. Cross-sections follow Alkauskas, Yan and Van de Walle (Phys. Rev. B 90, 075202), on each method's anharmonic curves. All take HSE06's electron–phonon coupling with the bands within 26 meV of the edge, uncorrected for the cell's charge, and a point charge's Sommerfeld factor at HSE06's harmonic mean mass. That analysis is by our own code. There is no spin–orbit coupling, dispersion term, vibrational entropy or narrowing of the gap by vibrations.", "lab_check": {"result": "This kind missed most of the marks that were set before it was compared with measurements. Only its levels passed. The figures are HSE06's, mostly for Si, Ge and GaN, and no gate oxide or silicon nitride was checked.", "levels": "Passed in HSE06 and DD-r²SCAN, and missed in the other two. 55 of 57 were found, and missed by 0.13 eV on average (10% of the gap), and by up to 0.67. DD-r²SCAN's missed by 0.13, HISS's by 0.18 and r²SCAN's by 0.28. Differences within a host missed by 0.14 eV, which is 90% of their mean size, though those over 0.2 eV had the right sign in 93% of pairs. The only three in oxides (Ga₂O₃ and ZnO) were all about 0.4 eV too shallow (34 to 71% of their depth). HSE06's gaps of GaN and AlN are 8% too narrow, and the other hybrids' 5 to 16% too wide. Oxides' gaps may be further off.", "relaxation_energies": "Missed. 20 were too large by 0.17 eV on average (53% of the measured mean), as an offset and not a factor, and the other hybrids' were larger still. In GaN about 0.07 eV of that comes from how the measured ones are defined. Changes within a host were good to 28%, and those over 0.1 eV had the right sign in 96% of pairs. Ten phonon energies were 37% too low, largely as they leave out the ions beyond the cell.", "light": "Missed. All 16 energies were too low, by 0.45 eV on average (17%; DD-r²SCAN's missed by 12% and HISS's by 11%) and by up to 1.3 in ZnO, though changes over 0.2 eV within a host all had the right sign. Ten widths in GaN were within 11% on average, but their order was unreliable.", "cross_sections": "Missed badly. 30 of 44 got a value. The 16 that release under three times their relaxation energy were off by a median factor of 10, and by up to 10⁵. The other 14 were off by a median factor of about 6,000, and by up to 10¹⁰ or more, nearly all too low, as were all 7 at attractive centres.", "barriers": "Missed. The cross-sections' own had a value for only 11, which missed by 0.02 eV on average, or as much as their size. Of the 16 classical barriers on the curves, 8 were under 0.1 eV, and the rest were 0.12 to 2.3 eV. So a high barrier or a small cross-section here doesn't show that the real capture is slow."}, "known_error": "A random sample, of 69 levels of 25 defects, was repeated in HSE06 in a cell about twice as large, at one k-point. In gaps over 2 eV the levels moved by 0.3% of the gap on average, the relaxation energies by 1.5% of their mean and the barriers by 5% of theirs. In narrower gaps those were 1.3%, 7% and 27%, the last mostly in a few cases. Cross-sections typically moved under twofold, but at worst by over 10⁵ (in Ge). By the later, fuller set of those repeats, about one in nine distances between the minima, and one in seven Huang–Rhys factors, moved by 10% or more. Searching 26 crossings in all coordinates changed their barriers by about 20% of their mean, and lowered 5 by over 0.1 eV. In a small cell, VASP's HSE06 repeated 172 sums of the two relaxation energies to 0.3% of their mean in the wider gaps, and to 0.5% in the narrower. In one more it ended in another electronic state, and was 55% higher. A barrier that rests on an extended curve is rough. Searching 61 defects again, with three times the random moves, found a lower state at 7 of their 183 stable charges (4%).", "definitions": "Q is the mass-weighted distance along the straight line from the higher charge's minimum (x = 0) to the lower's (x = 1). A charge's relaxation energy is its energy at the other's structure above its own minimum. Its phonon energy is from the cell's curvature along Q about that minimum, and its Huang–Rhys factor counts the phonons in its relaxation. A barrier on the curves is the least classical energy at which the two states meet, with the carrier at its band's edge. Tunnelling or a crossing off the line can make a real activation energy far lower, and a repulsive centre's field adds to it. Marcus's is (released − λ)²/4λ, for the mean relaxation energy λ, where the two are within twofold. A capture is inverted if it releases more than the final charge's relaxation energy. Light's energies are vertical ones, between the level and that band's edge. They're given where they lie in the gap and both charges keep the carrier on the defect, and don't show that it glows. A width is at half height, for a Gaussian. It takes one vibration along the line for all those in the cell, and so is narrower than they would give wherever soft and stiff ones both take part. A cross-section is for direct capture by many phonons alone, into one final structure, and is the coefficient over √(3kT/m), with the density-of-states mass. It leaves out capture through excited or hydrogen-like states, other vibrations, Auger capture and light, so a real one can be far larger. The carrier is taken to be in its band, though many oxides trap holes by themselves. A host's atom between the sites, with an empty site beside it, has sometimes just swung aside by about 1 Å, with its bonds whole. A small v is a vacancy.", "notes_with_values_in_HSE06_unless_they_name_another_method": ["In this host HSE06 traps a hole with no defect, about 0.11 eV from its band's edge. So a defect binds one only by as much as its level is deeper than that.", "Some of these results are doubtful; see the notes after them."], "band_gap_eV": {"HSE06": 5.72, "DD-r²SCAN": 6.58, "HISS": 6.58, "r²SCAN": 4.59}, "level_above_valence_band_eV": {"HSE06": 1.53, "DD-r²SCAN": 2.06, "HISS": 2.16, "r²SCAN": 0.8}, "distance_between_the_minima_u½Å": {"HSE06": 2.65, "DD-r²SCAN": 2.7, "HISS": 2.73, "r²SCAN": 2.36}, "longest_move_of_an_atom_Å": {"HSE06": 0.19, "DD-r²SCAN": 0.19, "HISS": 0.19, "r²SCAN": 0.16}, "part_of_each_relaxation_energy_from_ions_beyond_the_cell_eV": 0.28, "states": [{"charge": -2, "net_spin_μB": 1, "structure_in_HSE06": "One Mg lies on a 7-fold site of Hf, with 7 O at 2.01 to 2.57 Å. One Sc lies on a 7-fold site of Hf, with 7 O at 2.04 to 2.25 Å. Those two atoms are 4.09 Å apart.", "relaxation_is_a_rough_one_from_an_extended_curve_in": "HSE06 and r²SCAN", "relaxation_energy_eV": {"HSE06": 1.25, "DD-r²SCAN": 1.37, "HISS": 1.55, "r²SCAN": 0.83}, "phonon_energy_meV": {"HSE06": 35, "DD-r²SCAN": 36, "HISS": 37, "r²SCAN": 31}, "Huang_Rhys_factor": {"HSE06": 31.0, "DD-r²SCAN": 33.0, "HISS": 37.0, "r²SCAN": 21.0}}, {"charge": -3, "net_spin_μB": 0, "structure_in_HSE06": "One Mg lies on a 7-fold site of Hf, with 7 O at 2.02 to 2.53 Å. One Sc lies on a 7-fold site of Hf, with 7 O at 1.98 to 2.41 Å. Those two atoms are 3.78 Å apart.", "relaxation_energy_eV": {"HSE06": 1.44, "DD-r²SCAN": 1.5, "HISS": 1.58, "r²SCAN": 1.2}, "phonon_energy_meV": {"HSE06": 40, "DD-r²SCAN": 40, "HISS": 41, "r²SCAN": 39}, "Huang_Rhys_factor": {"HSE06": 33.0, "DD-r²SCAN": 34.0, "HISS": 35.0, "r²SCAN": 27.0}}], "electron_capture": {"reaction": "Mg_Hf–Sc_Hf(-2) + e⁻ → Mg_Hf–Sc_Hf(-3)", "centre": "repulsive", "energy_released_eV": {"HSE06": 4.19, "DD-r²SCAN": 4.52, "HISS": 4.41, "r²SCAN": 3.79}, "Marcus's_barrier_eV": {"HSE06": 1.5, "DD-r²SCAN": 1.66, "HISS": 1.3, "r²SCAN": 1.9}, "emitted_light_eV": {"HSE06": 2.75, "DD-r²SCAN": 3.02, "HISS": 2.84, "r²SCAN": 2.59}, "its_width_at_0_K_eV": {"HSE06": 0.6, "DD-r²SCAN": 0.6, "HISS": 0.62, "r²SCAN": 0.58}, "absorbed_light_that_frees_the_carrier_eV": {"DD-r²SCAN": 5.89, "HISS": 5.96}, "direct_multiphonon_cross_section_at_300_K_cm²": {"HSE06": "under 1e-24", "DD-r²SCAN": "under 1e-24", "HISS": "under 1e-24", "r²SCAN": "under 1e-24"}, "in_HSE06": {"coupling_eV_per_u½Å": 0.004, "coupling_taken_at": "Mg_Hf–Sc_Hf(-2)", "Sommerfeld_factor_at_300_K": 0.00016}}, "hole_capture": {"reaction": "Mg_Hf–Sc_Hf(-3) + h⁺ → Mg_Hf–Sc_Hf(-2)", "centre": "attractive", "energy_released_eV": {"HSE06": 1.53, "DD-r²SCAN": 2.06, "HISS": 2.16, "r²SCAN": 0.8}, "barrier_rests_on_an_extended_curve_in": "HSE06, DD-r²SCAN, HISS and r²SCAN", "barrier_on_the_curves_eV": {"HSE06": 0.02, "DD-r²SCAN": 0.08, "HISS": 0.07, "r²SCAN": 0.0}, "Marcus's_barrier_eV": {"HSE06": 0.01, "DD-r²SCAN": 0.07, "HISS": 0.06, "r²SCAN": 0.01}, "emitted_light_eV": {"DD-r²SCAN": 0.69, "HISS": 0.61}, "absorbed_light_that_frees_the_carrier_eV": {"HSE06": 2.97, "DD-r²SCAN": 3.56, "HISS": 3.74, "r²SCAN": 1.99}, "doubts_on_the_cross_section": "A value over 1.4e-14 cm² passes what s-wave scattering allows at 300 K, so it only shows that the capture is very fast.", "direct_multiphonon_cross_section_at_300_K_cm²": {"HSE06": 2.8e-12, "DD-r²SCAN": 5.5e-13, "HISS": 6.8e-13, "r²SCAN": 4e-12}, "its_range_among_the_hybrids_in_decades": 0.7, "in_HSE06": {"coupling_eV_per_u½Å": 0.062, "coupling_taken_at": "Mg_Hf–Sc_Hf(-2)", "Sommerfeld_factor_at_300_K": 45.0, "coefficient_at_300_K_cm³_per_s": 1.8e-05, "cross_section_cm²": {"150 K": 5.2e-12, "450 K": 1.9e-12}, "its_activation_energy_near_300_K_eV": -0.02}}, "agreement_between_methods": {"the_level_lies": {"in the gap's lower half": "HSE06, DD-r²SCAN, HISS and r²SCAN"}, "the_lower_barrier_on_the_curves_is": {"the hole's": "HSE06, DD-r²SCAN, HISS and r²SCAN"}, "the_electron's_capture_is": {"inverted": "HSE06, DD-r²SCAN, HISS and r²SCAN"}, "the_hole's_capture_is": {"inverted": "HSE06, DD-r²SCAN and HISS", "not inverted": "r²SCAN"}, "range_of_λ_among_the_hybrids_as_percent_of_its_mean": 15}, "atoms_in_HSE06": {"orbital_that_takes_the_carrier": "By Löwdin's projections at x = 0.5 and one k-point, which can make like atoms differ, it has 71% on O5 (mostly p), and 2% on the half of the atoms that is furthest from the defect.", "bonds_and_near_distances_that_change_most_Å_from_-2_to_-3": ["Hf1–O5 2.208 → 2.006", "O5–Sc1 2.164 → 1.984", "O11–Sc1 2.253 → 2.413", "O6–Sc1 2.139 → 2.291", "O4–Mg1 2.138 → 2.281", "Hf1–O14 2.117 → 2.234"], "columns": "atom | place at x = 0, in Å from the defect's middle | move to x = 1, in Å | moments at x = 0 and 1, in μB | Bader charges likewise", "nearest_atoms": ["Mg1 | -1.48 -1.39 0.28 | 0.08 0.11 -0.07 | 0.01 0.00 | 1.77 1.77", "Sc1 | 1.48 1.39 -0.28 | -0.16 -0.09 -0.02 | 0.01 0.00 | 2.17 2.16", "O1 | 0.29 -2.33 0.45 | 0.00 -0.02 0.02 | 0.02 0.00 | -1.39 -1.39", "O3 | -0.72 -0.56 2.09 | -0.01 -0.02 0.04 | 0.01 0.00 | -1.38 -1.38", "O4 | -2.61 -2.83 1.38 | 0.00 0.00 -0.01 | 0.00 0.00 | -1.43 -1.42", "O5 | -0.30 0.19 -0.56 | -0.06 0.09 -0.03 | 0.83 0.00 | -0.84 -1.40", "O6 | 3.02 2.50 -1.27 | 0.00 -0.01 -0.01 | 0.00 0.00 | -1.41 -1.42", "O8 | -2.16 -2.71 -1.28 | 0.01 0.01 -0.02 | 0.00 0.00 | -1.44 -1.44", "O9 | 2.10 -0.11 1.16 | -0.01 -0.01 0.00 | 0.00 0.00 | -1.41 -1.42", "O10 | -3.09 -0.11 1.16 | -0.01 0.01 0.01 | 0.00 0.00 | -1.44 -1.44", "O11 | 2.58 2.44 1.38 | 0.00 0.00 0.02 | 0.00 0.00 | -1.41 -1.41", "O12 | 2.52 -0.21 -1.48 | 0.01 -0.02 -0.01 | 0.01 0.00 | -1.40 -1.41", "Hf1 | -1.08 0.94 -2.48 | 0.05 -0.06 0.10 | 0.01 0.00 | 2.76 2.74", "O13 | 0.12 -0.58 -3.12 | 0.02 -0.01 -0.07 | 0.04 0.00 | -1.35 -1.37", "O14 | -1.72 2.41 -3.87 | 0.00 0.00 0.01 | 0.00 0.00 | -1.41 -1.42"]}, "curves_in_HSE06": {"columns": "x | Q in u½Å | the cell's energy in eV above its own minimum, of Mg_Hf–Sc_Hf(-2) | of Mg_Hf–Sc_Hf(-3). Brackets mark a point that the curve leaves out, as one charge's electrons are changing their state there or before it, and a dash one that wasn't obtained.", "points": ["-1.56 | -4.14 | 2.607 | 6.755", "-1.15 | -3.05 | 1.403 | 4.865", "-0.75 | -2.00 | 0.601 | 3.328", "-0.37 | -0.97 | 0.142 | 2.088", "0.00 | 0.00 | 0.000 | 1.159", "0.25 | 0.66 | 0.065 | 0.670", "0.50 | 1.32 | 0.257 | 0.307", "0.75 | 1.99 | 0.555 | 0.079", "1.00 | 2.65 | (0.875) | 0.000", "1.33 | 3.54 | (1.163) | 0.155", "1.65 | 4.38 | – | 0.619", "1.96 | 5.20 | – | 1.422", "2.27 | 6.02 | – | 2.625"]}, "host_crystal": {"primitive_cell_Å": ["5.1136 0.0000 -0.0068", "0.0000 5.1816 0.0000", "-0.8647 0.0000 5.2237"], "supercell_matrix": [[-1, 2, -1], [1, 2, 1], [2, -1, -1]], "nearest_image_Å": 12.4, "means_over_directions_in_r²SCAN": {"optical_permittivity": 4.55, "static_permittivity": 17.6, "mean_longitudinal_optical_phonon_meV": 83}, "masses_of_one_band_and_valley_in_HSE06": {"electron": {"density_of_states": 1.6, "harmonic_mean": 1.3}, "hole": {"density_of_states": 3.1, "harmonic_mean": 2.7}}}, "notes_on_the_results": {"notes_with_values_in_HSE06_unless_they_name_another_method": ["Mg_Hf–Sc_Hf(-2) is never the lowest charge (a negative U), by at least 0.18 eV: -1 and -3 are equal at 1.67 eV from the valence band's edge.", "This Mg_Hf–Sc_Hf(-3) lies 0.05 eV above the lowest that was found at that charge. The level between the two charges' lowest states is at 1.48 eV from the valence band's edge.", "In the search for starts this pair at -3 lay above its separated parts at every Fermi level, so there it isn't bound, and would last only while they can't move.", "In DD-r²SCAN the carrier changes its orbital on the defect between the minima. The curves keep to one orbital, so barriers beyond that change are less sure."]}, "run_times": ["HSE06 relaxation and search for lower electronic states in our DFT code, 3 runs (144 atoms): 29 to 36 s each on one H100.", "HSE06 in our DFT code: both charges' relaxations, the points of both curves, and the searches for lower electronic states (144 atoms): 232 s on one H100.", "HSE06 relaxation of the perfect supercell, and band edges in the primitive cell, in our DFT code (144 atoms): 19 s on one H200.", "HSE06 electron–phonon couplings with the band edges in our DFT code (144 atoms): 180 s on one H100.", "DD-r²SCAN in our DFT code: both charges' relaxations, the points of both curves, and the searches for lower electronic states (144 atoms): 336 s on one H100.", "DD-r²SCAN relaxation of the perfect supercell, and band edges in the primitive cell, in our DFT code (144 atoms): 17 s on one H200.", "HISS in our DFT code: both charges' relaxations, the points of both curves, and the searches for lower electronic states (144 atoms): 335 s on one H100.", "HISS relaxation of the perfect supercell, and band edges in the primitive cell, in our DFT code (144 atoms): 49 s on one H200.", "r²SCAN in our DFT code: both charges' relaxations, the points of both curves, and the searches for lower electronic states (144 atoms): 1,352 s on 32 vCPUs (AMD EPYC 9755).", "r²SCAN relaxation of the perfect supercell, and band edges in the primitive cell, in our DFT code (144 atoms): 20 s on 32 vCPUs (AMD EPYC)."]}